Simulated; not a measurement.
{"formula": "Mg10Si3O14(OH)4", "space_group": "Pnnm", "property": "relaxed structure and ground state", "method": {"name": "r²SCAN+D3", "program": "dft", "in_general": "The crystal is relaxed with density functional theory in a plane-wave PAW code, using r²SCAN+D3, with spin. That is r²SCAN, a meta-GGA functional, with the D3(BJ) correction for dispersion forces. DFT starts from a learned potential's guess (PET-MAD or PET-OMat) where that lies near the starting structure, and from the starting structure too where the guess goes far. A few collinear magnetic orders are tried wherever a moment survives, and the relaxation keeps the starting symmetry unless such an order lowers it. All this is at 0 K, for perfectly ordered crystals, without zero-point energy, spin–orbit coupling or a Hubbard U. D3 adds an attraction between pairs of atoms, whose strength goes by their elements and their numbers of neighbours. It is used with Becke–Johnson damping and without its three-body term. D4 has one, but its pair terms differ too, since they depend on charges and have other fitted numbers. In the binding between layers, chains or molecules, that difference outweighed the triples in about half of 38 crystals that we compared. For some elements the pairs' strength can change abruptly with the number of neighbours, which put steps of up to 75 meV per atom in the energies of their measured crystals as we scaled the cells. Such steps turned up with Cr, Mn, Fe, Co, Ni, Ge, Mo, Tc, Ru, Pd, In, Sn, W, Re, Tl and Pb, though seldom with some of them."}, "values": {"volume_Å3_per_atom": 8.77, "density_g_per_cm3": 3.35, "formation_energy_eV_per_atom": -2.755, "band_gap_eV": 6.21, "least_direct_gap_eV": 6.21, "magnetic_order": "none"}, "structure": {"cell": {"a": 5.076, "b": 13.921, "c": 8.684}, "sites": [["Mg", "4e", 0, 0, 0.3417], ["Mg", "4f", 0, 0.5, 0.3215], ["Mg", "4g", 0.3323, 0.1737, 0], ["Mg", "8h", 0.1576, 0.8235, 0.1759], ["H", "8h", 0.0783, 0.1909, 0.3977], ["Si", "2a", 0, 0, 0], ["Si", "4g", 0.0144, 0.3762, 0], ["O", "4g", 0.0076, 0.2583, 0], ["O", "4g", 0.2939, 0.5857, 0], ["O", "4g", 0.3048, 0.9209, 0], ["O", "8h", 0.0183, 0.2474, 0.3413], ["O", "8h", 0.1451, 0.0734, 0.1455], ["O", "8h", 0.1683, 0.4136, 0.1568]], "relaxed_in": "r²SCAN+D3", "starting_structure": "a published one from the Crystallography Open Database, whose coordinates are uncertain", "before_relaxation": {"space_group": "Pnn2", "cell": {"a": 5.109, "b": 14.024, "c": 8.733}, "sites": [["Mg", "2a", 0, 0, 0], ["Mg", "2a", 0, 0, 0.317], ["Mg", "2b", 0, 0.5, 0.3339], ["Mg", "2b", 0, 0.5, 0.9755], ["Mg", "4c", 0.1539, 0.176, 0.8383], ["Mg", "4c", 0.1642, 0.1775, 0.4873], ["Mg", "4c", 0.1721, 0.3269, 0.1572], ["H", "4c", 0.1, 0.8, 0.0625], ["H", "4c", 0.18, 0.73, 0.2125], ["Si", "2a", 0, 0, 0.6548], ["Si", "4c", 0.0141, 0.6234, 0.6574], ["O", "4c", 0.0048, 0.7402, 0.6555], ["O", "4c", 0.012, 0.7552, 0.0005], ["O", "4c", 0.022, 0.7505, 0.3174], ["O", "4c", 0.144, 0.924, 0.5094], ["O", "4c", 0.147, 0.9298, 0.8006], ["O", "4c", 0.153, 0.5855, 0.5026], ["O", "4c", 0.185, 0.5889, 0.8146], ["O", "4c", 0.1931, 0.5783, 0.1575], ["O", "4c", 0.2088, 0.9153, 0.1689]]}}, "measured": ["Measured at an unlisted temperature: a = 5.089 Å, b = 13.968 Å and c = 8.696 Å (Pacalo and Parise, American Mineralogist 77, 681, 1992; COD 9001445). That crystal was made under high pressure. The relaxed volume is 0.7% smaller. In the measured cell, the relaxed fractional coordinates put every atom but H within 0.02 Å of its measured place, and every H within 0.11 Å. A measured place of H is often rough, above all where it was found with X-rays, which hardly see H and put it too near the atom that it is bonded to.", "The calculation began from the structure of COD 9007379 (Koch-Müller et al., Physics and Chemistry of Minerals, 2005)."], "notes_on_the_results": {"notes": ["Relaxed Mg₁₀Si₃O₁₄(OH)₄: space group Pnnm, 70 atoms in the primitive cell, 8.77 Å³ per atom, 3.35 g/cm³", "The crystal began in space group Pnn2 with 70 atoms in the primitive cell, and ended within 0.03 Å of this higher symmetry.", "Neighbours: Mg1, Mg2 and Mg3 have 6 O at 2.00 to 2.26 Å [MgO₆ octahedron, uneven bonds, angles 73 to 100°]. Mg4 has 6 O at 1.96 to 2.18 Å [MgO₆ octahedron, uneven bonds, angles 75 to 100°]. H has 1 O at 0.97 Å, and faces 1 O at 1.83 Å (O–H···O 177°). Si1 has 6 O (4 at 1.78 and 2 at 1.90 Å) [SiO₆ octahedron]. Si2 has 4 O (1 at 1.64 and 3 at 1.65 Å) [SiO₄ tetrahedron]. O1 and O6 have 1 Si at 1.64 to 1.65 Å and 3 Mg at 2.03 to 2.11 Å. O2 has 1 Si at 1.65 Å and 2 Mg at 2.10 Å. O3 has 1 Si at 1.90 Å and 5 Mg (2 at 2.14, 2 at 2.18 and 1 at 2.26 Å). O4 has 1 H at 0.97 Å and 3 Mg (2 at 1.96 and 1 at 2.00 Å). O5 has 1 Si at 1.78 Å and 4 Mg (1 at 2.09, 1 at 2.11 and 2 at 2.12 Å). The shortest Mg–Mg distance is 2.75 Å, Mg–Si 2.95 Å and Si–Si 3.45 Å.", "DFT ends in this structure both from the starting structure and from a learned potential's guess.", "Formation energy: −2.755 eV per atom, from hcp Mg (space group P6_3/mmc), H₂ molecules, Si (space group Fd-3m) and O₂ molecules.", "Magnetism: no moments survive from a start with parallel spins.", "Band gap (r²SCAN+D3): 6.21 eV, direct, at Γ."]}, "run_times": {"this_calculation": ["The learned potential PET-MAD, first guess at the structure, which DFT may not use (70 atoms): 20 s on 4 vCPUs (AMD EPYC).", "r²SCAN+D3 single point, 3 runs (70 atoms): from 15 s (60 k-points) to 31 s (16 k-points, spin-polarised) on 16 vCPUs (AMD EPYC), summing to 66 s.", "r²SCAN+D3 relaxation, 2 runs (70 atoms): 24 s (16 k-points, 7 steps) and 75 s (12 k-points, 10 steps) on 16 vCPUs (AMD EPYC).", "r²SCAN+D3 single point with band energies, 2 runs (70 atoms, 16 k-points): 10 s (bands at 5 k-points) and 25 s (bands at 46 k-points) on 16 vCPUs (AMD EPYC).", "s-dftd3, D3 dispersion energies at several volumes (70 atoms): 1 s on 4 vCPUs (Intel Xeon).", "Together these used 55 vCPU-minutes."]}}